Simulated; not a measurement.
{"material": "amorphous B₂Ge₂O₇ on 4H-SiC", "family": "amorphous insulators on GaN and silicon carbide", "design": {"channel": "4H-SiC", "host": "Ge", "guest": "B", "share": 0.5, "nitrogen": 0}, "what": "one periodic stack of amorphous B₂Ge₂O₇ and 4H-SiC(0001), with two interfaces", "formula": "B20C120Ge20H24O82Si120", "method": "Quenched from the melt with the learned potential PET-MAD, and partly relaxed in r²SCAN with the channel's inner planes held. The barriers use this stack's line-up, HSE06 edges for the channel, and dielectric-dependent PBE0 edges for the vibrating glass. The channel is two mirrored halves, whose backs are capped with hydrogen and face each other across a gap.", "check_against_measurements": {"summary": "Barriers for holes were compared with 18 photoemission values from three groups, mostly of simple oxides on GaN. A change of insulator within one group's values was 0.63 eV off, against 1.03 eV for predicting no change, but among the metal oxides alone it was hardly better than predicting no change. Barriers for electrons failed the same check (1.6 eV off, no better than no change), and oxynitrides, the interface's own dipole and the other properties are unchecked.", "properties": {"barrier for holes": {"bar": "missed, with an error in a change of 0.63 eV, where 0.5 was allowed and predicting no change gives 1.03", "least_change_taken_as_resolved": "0.65 eV"}}, "failed": {"barrier for electrons": "an error in a change of 1.63 eV, against a bar of 0.50 and 1.60 for predicting no change"}}, "known_limit": "Against 12 measured cases on GaN and SiC, ten of this method's conduction edges were within about 0.8 eV, as often high as low. MgO's was about 3 eV too low, and that of an oxide of Al and Ti 1.5 eV too high. So a change in the barrier for electrons between insulators was no better than predicting none.", "caveats": ["By our own rule, a cell is partly crystallised if its cations' strongest Bragg peak is over half a perfect crystal's. Glassy ones have 0.15 to 0.4 of it, and some lie between.", "The hybrid's gaps of these glasses can miss those of real films by about 2 eV either way. Silica's is 9.9 eV against a measured 8.9 (Afanas'ev and Stesmans, 2000), and MgO's barriers on GaN are 2.3 eV for holes and 0.1 for electrons, against a measured 1.2 and 2.8 (Supardan and colleagues, 2019)."], "quench_ps": 13.8, "partly_crystallised": false, "strongest_bragg_peak_of_the_cations": 0.194, "barriers_ev": {"electrons": 1.498, "holes": 3.669}, "r2scan_gap_at_one_k_point_ev": 2.632, "largest_force_left_ev_angstrom": 0.068, "structure_from_learned_potential": {"lattice_angstrom": [[9.228, 5.328, 0.0], [-9.228, 5.328, 0.0], [0.0, 0.0, 46.854]], "sites_fractional": [["Si", 0.0036, 0.5075, 0.5853], ["Si", 0.1656, 0.8385, 0.5858], ["Si", 0.9994, 0.0053, 0.5842], ["Si", 0.172, 0.3346, 0.585], ["Si", 0.3346, 0.6705, 0.5841], ["Si", 0.3325, 0.1733, 0.5853], ["Si", 0.503, 0.5055, 0.5845], ["Si", 0.6655, 0.8361, 0.5843], ["Si", 0.5017, 0.0003, 0.5844], ["Si", 0.6679, 0.3303, 0.5841], ["Si", 0.8275, 0.6633, 0.5856], ["Si", 0.8343, 0.1702, 0.5846], ["C", 0.1684, 0.6725, 0.5717], ["C", 0.3345, 0.0049, 0.5729], ["C", 0.167, 0.1681, 0.5704], ["C", 0.3351, 0.503, 0.5714], ["C", 0.5002, 0.835, 0.5703], ["C", 0.5023, 0.3366, 0.5719], ["C", 0.6678, 0.6704, 0.5712], ["C", 0.8322, 0.0026, 0.5714], ["C", 0.6669, 0.1659, 0.5705], ["C", 0.8338, 0.5006, 0.5717], ["C", 0.9962, 0.8332, 0.5727], ["C", 0.0043, 0.3382, 0.5728], ["Si", 0.1669, 0.6678, 0.5313], ["Si", 0.3335, 0.001, 0.5317], ["Si", 0.1668, 0.1669, 0.5308], ["Si", 0.3336, 0.5004, 0.5312], ["Si", 0.5, 0.8336, 0.5307], ["Si", 0.5002, 0.3337, 0.5314], ["Si", 0.6669, 0.6673, 0.531], ["Si", 0.8329, 0.0004, 0.5311], ["Si", 0.6665, 0.1661, 0.5308], ["Si", 0.8335, 0.5002, 0.5313], ["Si", 0.9991, 0.833, 0.5317], ["Si", 0.001, 0.3344, 0.5317], ["C", 0.1667, 0.5, 0.5178], ["C", 0.3333, 0.8333, 0.5178], ["C", 0.1667, 1.0, 0.5178], ["C", 0.3333, 0.3333, 0.5178], ["C", 0.5, 0.6667, 0.5178], ["C", 0.5, 0.1667, 0.5178], ["C", 0.6667, 0.5, 0.5178], ["C", 0.8333, 0.8333, 0.5178], ["C", 0.6667, 1.0, 0.5178], ["C", 0.8333, 0.3333, 0.5178], ["C", 0.0, 0.6667, 0.5178], ["C", 0.0, 0.1667, 0.5178], ["Si", 0.1667, 0.5, 0.4774], ["Si", 0.3333, 0.8333, 0.4774], ["Si", 0.1667, 1.0, 0.4774], ["Si", 0.3333, 0.3333, 0.4774], ["Si", 0.5, 0.6667, 0.4774], ["Si", 0.5, 0.1667, 0.4774], ["Si", 0.6667, 0.5, 0.4774], ["Si", 0.8333, 0.8333, 0.4774], ["Si", 0.6667, 1.0, 0.4774], ["Si", 0.8333, 0.3333, 0.4774], ["Si", 0.0, 0.6667, 0.4774], ["Si", 0.0, 0.1667, 0.4774], ["C", 0.1667, 0.6667, 0.4639], ["C", 0.3333, 0.0, 0.4639], ["C", 0.1667, 0.1667, 0.4639], ["C", 0.3333, 0.5, 0.4639], ["C", 0.5, 0.8333, 0.4639], ["C", 0.5, 0.3333, 0.4639], ["C", 0.6667, 0.6667, 0.4639], ["C", 0.8333, 0.0, 0.4639], ["C", 0.6667, 0.1667, 0.4639], ["C", 0.8333, 0.5, 0.4639], ["C", 0.0, 0.8333, 0.4639], ["C", 0.0, 0.3333, 0.4639], ["Si", 0.1667, 0.6667, 0.4237], ["Si", 0.3333, 0.0, 0.4237], ["Si", 0.1667, 0.1667, 0.4237], ["Si", 0.3333, 0.5, 0.4237], ["Si", 0.5, 0.8333, 0.4237], ["Si", 0.5, 0.3333, 0.4237], ["Si", 0.6667, 0.6667, 0.4237], ["Si", 0.8333, 0.0, 0.4237], ["Si", 0.6667, 0.1667, 0.4237], ["Si", 0.8333, 0.5, 0.4237], ["Si", 0.0, 0.8333, 0.4237], ["Si", 0.0, 0.3333, 0.4237], ["C", 1.0, 0.5, 0.4104], ["C", 0.1667, 0.8333, 0.4104], ["C", 0.0, 0.0, 0.4104], ["C", 0.1667, 0.3333, 0.4104], ["C", 0.3333, 0.6667, 0.4104], ["C", 0.3333, 0.1667, 0.4104], ["C", 0.5, 0.5, 0.4104], ["C", 0.6667, 0.8333, 0.4104], ["C", 0.5, 1.0, 0.4104], ["C", 0.6667, 0.3333, 0.4104], ["C", 0.8333, 0.6667, 0.4104], ["C", 0.8333, 0.1667, 0.4104], ["Si", 1.0, 0.5, 0.3699], ["Si", 0.1667, 0.8333, 0.3699], ["Si", 0.0, 0.0, 0.3699], ["Si", 0.1667, 0.3333, 0.3699], ["Si", 0.3333, 0.6667, 0.3699], ["Si", 0.3333, 0.1667, 0.3699], ["Si", 0.5, 0.5, 0.3699], ["Si", 0.6667, 0.8333, 0.3699], ["Si", 0.5, 1.0, 0.3699], ["Si", 0.6667, 0.3333, 0.3699], ["Si", 0.8333, 0.6667, 0.3699], ["Si", 0.8333, 0.1667, 0.3699], ["C", 0.1667, 0.6667, 0.3565], ["C", 0.3333, 0.0, 0.3565], ["C", 0.1667, 0.1667, 0.3565], ["C", 0.3333, 0.5, 0.3565], ["C", 0.5, 0.8333, 0.3565], ["C", 0.5, 0.3333, 0.3565], ["C", 0.6667, 0.6667, 0.3565], ["C", 0.8333, 0.0, 0.3565], ["C", 0.6667, 0.1667, 0.3565], ["C", 0.8333, 0.5, 0.3565], ["C", 0.0, 0.8333, 0.3565], ["C", 0.0, 0.3333, 0.3565], ["H", 0.1667, 0.6667, 0.3336], ["H", 0.3333, 0.0, 0.3336], ["H", 0.1667, 0.1667, 0.3336], ["H", 0.3333, 0.5, 0.3336], ["H", 0.5, 0.8333, 0.3336], ["H", 0.5, 0.3333, 0.3336], ["H", 0.6667, 0.6667, 0.3336], ["H", 0.8333, 0.0, 0.3336], ["H", 0.6667, 0.1667, 0.3336], ["H", 0.8333, 0.5, 0.3336], ["H", 0.0, 0.8333, 0.3336], ["H", 0.0, 0.3333, 0.3336], ["Si", 0.9988, 0.5001, 0.0004], ["Si", 0.1736, 0.8411, 0.9992], ["Si", 0.0012, 0.0021, 0.9993], ["Si", 0.1645, 0.3333, 0.0007], ["Si", 0.337, 0.668, 0.0004], ["Si", 0.333, 0.162, 0.9997], ["Si", 0.4956, 0.5036, 0.001], ["Si", 0.6695, 0.8393, 0.9989], ["Si", 0.4937, 0.002, 0.9998], ["Si", 0.6636, 0.3359, 0.0003], ["Si", 0.8318, 0.6664, 0.9993], ["Si", 0.8322, 0.1716, 0.0001], ["C", 0.1676, 0.6683, 0.012], ["C", 0.3329, 0.0013, 0.0159], ["C", 0.1672, 0.1679, 0.0129], ["C", 0.3301, 0.4997, 0.0146], ["C", 0.5021, 0.8369, 0.0127], ["C", 0.4979, 0.3362, 0.0128], ["C", 0.6667, 0.67, 0.0126], ["C", 0.8344, 0.0046, 0.0127], ["C", 0.6648, 0.1692, 0.0128], ["C", 0.8321, 0.5014, 0.0134], ["C", 0.9992, 0.833, 0.012], ["C", 0.9989, 0.3345, 0.0139], ["Si", 0.1671, 0.6673, 0.0531], ["Si", 0.3332, 0.0001, 0.0544], ["Si", 0.1668, 0.1665, 0.0534], ["Si", 0.3325, 0.4996, 0.0543], ["Si", 0.5004, 0.8341, 0.0533], ["Si", 0.4994, 0.3334, 0.0535], ["Si", 0.6669, 0.6676, 0.0534], ["Si", 0.8335, 0.0008, 0.0534], ["Si", 0.666, 0.167, 0.0535], ["Si", 0.8331, 0.5004, 0.0537], ["Si", 0.0001, 0.8333, 0.053], ["Si", 0.9998, 0.3334, 0.054], ["C", 0.1667, 0.5, 0.0671], ["C", 0.3333, 0.8333, 0.0671], ["C", 0.1667, 1.0, 0.0671], ["C", 0.3333, 0.3333, 0.0671], ["C", 0.5, 0.6667, 0.0671], ["C", 0.5, 0.1667, 0.0671], ["C", 0.6667, 0.5, 0.0671], ["C", 0.8333, 0.8333, 0.0671], ["C", 0.6667, 1.0, 0.0671], ["C", 0.8333, 0.3333, 0.0671], ["C", 0.0, 0.6667, 0.0671], ["C", 0.0, 0.1667, 0.0671], ["Si", 0.1667, 0.5, 0.1075], ["Si", 0.3333, 0.8333, 0.1075], ["Si", 0.1667, 1.0, 0.1075], ["Si", 0.3333, 0.3333, 0.1075], ["Si", 0.5, 0.6667, 0.1075], ["Si", 0.5, 0.1667, 0.1075], ["Si", 0.6667, 0.5, 0.1075], ["Si", 0.8333, 0.8333, 0.1075], ["Si", 0.6667, 1.0, 0.1075], ["Si", 0.8333, 0.3333, 0.1075], ["Si", 0.0, 0.6667, 0.1075], ["Si", 0.0, 0.1667, 0.1075], ["C", 0.1667, 0.6667, 0.1209], ["C", 0.3333, 0.0, 0.1209], ["C", 0.1667, 0.1667, 0.1209], ["C", 0.3333, 0.5, 0.1209], ["C", 0.5, 0.8333, 0.1209], ["C", 0.5, 0.3333, 0.1209], ["C", 0.6667, 0.6667, 0.1209], ["C", 0.8333, 0.0, 0.1209], ["C", 0.6667, 0.1667, 0.1209], ["C", 0.8333, 0.5, 0.1209], ["C", 0.0, 0.8333, 0.1209], ["C", 0.0, 0.3333, 0.1209], ["Si", 0.1667, 0.6667, 0.1612], ["Si", 0.3333, 0.0, 0.1612], ["Si", 0.1667, 0.1667, 0.1612], ["Si", 0.3333, 0.5, 0.1612], ["Si", 0.5, 0.8333, 0.1612], ["Si", 0.5, 0.3333, 0.1612], ["Si", 0.6667, 0.6667, 0.1612], ["Si", 0.8333, 0.0, 0.1612], ["Si", 0.6667, 0.1667, 0.1612], ["Si", 0.8333, 0.5, 0.1612], ["Si", 0.0, 0.8333, 0.1612], ["Si", 0.0, 0.3333, 0.1612], ["C", 1.0, 0.5, 0.1745], ["C", 0.1667, 0.8333, 0.1745], ["C", 0.0, 0.0, 0.1745], ["C", 0.1667, 0.3333, 0.1745], ["C", 0.3333, 0.6667, 0.1745], ["C", 0.3333, 0.1667, 0.1745], ["C", 0.5, 0.5, 0.1745], ["C", 0.6667, 0.8333, 0.1745], ["C", 0.5, 1.0, 0.1745], ["C", 0.6667, 0.3333, 0.1745], ["C", 0.8333, 0.6667, 0.1745], ["C", 0.8333, 0.1667, 0.1745], ["Si", 1.0, 0.5, 0.215], ["Si", 0.1667, 0.8333, 0.215], ["Si", 0.0, 0.0, 0.215], ["Si", 0.1667, 0.3333, 0.215], ["Si", 0.3333, 0.6667, 0.215], ["Si", 0.3333, 0.1667, 0.215], ["Si", 0.5, 0.5, 0.215], ["Si", 0.6667, 0.8333, 0.215], ["Si", 0.5, 1.0, 0.215], ["Si", 0.6667, 0.3333, 0.215], ["Si", 0.8333, 0.6667, 0.215], ["Si", 0.8333, 0.1667, 0.215], ["C", 0.1667, 0.6667, 0.2284], ["C", 0.3333, 0.0, 0.2284], ["C", 0.1667, 0.1667, 0.2284], ["C", 0.3333, 0.5, 0.2284], ["C", 0.5, 0.8333, 0.2284], ["C", 0.5, 0.3333, 0.2284], ["C", 0.6667, 0.6667, 0.2284], ["C", 0.8333, 0.0, 0.2284], ["C", 0.6667, 0.1667, 0.2284], ["C", 0.8333, 0.5, 0.2284], ["C", 0.0, 0.8333, 0.2284], ["C", 0.0, 0.3333, 0.2284], ["H", 0.1667, 0.6667, 0.2513], ["H", 0.3333, 0.0, 0.2513], ["H", 0.1667, 0.1667, 0.2513], ["H", 0.3333, 0.5, 0.2513], ["H", 0.5, 0.8333, 0.2513], ["H", 0.5, 0.3333, 0.2513], ["H", 0.6667, 0.6667, 0.2513], ["H", 0.8333, 0.0, 0.2513], ["H", 0.6667, 0.1667, 0.2513], ["H", 0.8333, 0.5, 0.2513], ["H", 0.0, 0.8333, 0.2513], ["H", 0.0, 0.3333, 0.2513], ["O", 0.8329, 0.1766, 0.6193], ["O", 0.1268, 0.2329, 0.808], ["O", 0.9277, 0.9183, 0.8148], ["B", 0.2818, 0.2866, 0.6336], ["O", 0.6689, 0.7467, 0.8223], ["O", 0.0496, 0.3524, 0.9221], ["Ge", 0.6548, 0.5707, 0.6439], ["B", 0.801, 0.7787, 0.8131], ["O", 0.0067, 0.1251, 0.663], ["Ge", 0.0775, 0.833, 0.6531], ["Ge", 0.2951, 0.3076, 0.7907], ["O", 0.8194, 0.6531, 0.9634], ["B", 0.6211, 0.0435, 0.9093], ["B", 0.4377, 0.1603, 0.7746], ["O", 0.9864, 0.4878, 0.9654], ["O", 0.6184, 0.4138, 0.6629], ["O", 0.854, 0.965, 0.9251], ["B", 0.7246, 0.9202, 0.9385], ["Ge", 0.0252, 0.1528, 0.7002], ["Ge", 0.7521, 0.1772, 0.7046], ["O", 0.3258, 0.1978, 0.6201], ["O", 0.1545, 0.7972, 0.8111], ["O", 0.5042, 0.874, 0.7999], ["B", 0.1703, 0.388, 0.9386], ["O", 0.683, 0.2767, 0.7204], ["B", 0.402, 0.8412, 0.6871], ["O", 0.1092, 0.0673, 0.9199], ["O", 0.3789, 0.9388, 0.673], ["O", 0.3134, 0.1605, 0.7816], ["O", 0.8344, 0.4468, 0.9201], ["O", 0.5393, 0.7086, 0.7295], ["Ge", 0.5011, 0.5885, 0.8285], ["O", 0.5131, 0.027, 0.8916], ["B", 0.9778, 0.0086, 0.6465], ["O", 0.3269, 0.6943, 0.7696], ["O", 0.652, 0.8318, 0.6196], ["O", 0.0748, 0.0822, 0.8623], ["O", 0.3155, 0.3248, 0.6615], ["O", 0.4179, 0.1587, 0.6927], ["O", 0.0298, 0.6591, 0.664], ["O", 0.8045, 0.3878, 0.763], ["O", 0.5105, 0.9892, 0.6195], ["O", 0.5102, 0.5153, 0.6194], ["O", 0.665, 0.3459, 0.9646], ["O", 0.1887, 0.9849, 0.6744], ["Ge", 0.2033, 0.1141, 0.888], ["Ge", 0.6165, 0.6308, 0.7083], ["B", 0.6763, 0.3091, 0.7485], ["O", 0.9354, 0.8699, 0.6552], ["O", 0.6223, 0.9352, 0.9233], ["O", 0.8304, 0.1818, 0.9645], ["Ge", 0.0247, 0.7994, 0.7934], ["O", 0.0124, 0.5318, 0.6196], ["B", 0.979, 0.5355, 0.6478], ["O", 0.3375, 0.1367, 0.9659], ["O", 0.2884, 0.4034, 0.7612], ["O", 0.3469, 0.797, 0.7135], ["O", 0.0029, 0.0349, 0.6179], ["O", 0.3076, 0.4847, 0.9296], ["O", 0.9401, 0.2546, 0.7069], ["O", 0.6587, 0.0556, 0.7671], ["B", 0.5344, 0.9912, 0.7833], ["Ge", 0.7511, 0.3322, 0.8888], ["O", 0.3048, 0.0349, 0.8771], ["O", 0.3726, 0.6316, 0.8162], ["Ge", 0.4989, 0.831, 0.6351], ["O", 0.003, 0.003, 0.9651], ["O", 0.477, 0.7906, 0.6714], ["O", 0.8334, 0.6835, 0.8003], ["O", 0.3456, 0.6847, 0.619], ["B", 0.399, 0.7347, 0.7954], ["O", 0.6703, 0.3134, 0.6187], ["Ge", 0.8839, 0.863, 0.7402], ["O", 0.8668, 0.1336, 0.8367], ["Ge", 0.5089, 0.4256, 0.887], ["O", 0.4458, 0.4205, 0.8121], ["O", 0.2048, 0.8703, 0.9656], ["O", 0.0273, 0.8708, 0.7596], ["Ge", 0.8684, 0.2953, 0.831], ["O", 0.5465, 0.2748, 0.7604], ["O", 0.1643, 0.8538, 0.6202], ["B", 0.3821, 0.0175, 0.8989], ["O", 0.4799, 0.5141, 0.9659], ["O", 0.6159, 0.5187, 0.9172], ["O", 0.886, 0.3798, 0.864], ["O", 0.6489, 0.678, 0.6715], ["O", 0.4387, 0.0383, 0.7822], ["Ge", 0.3602, 0.6683, 0.7347], ["O", 0.4938, 0.444, 0.7117], ["B", 0.989, 0.0099, 0.9364], ["Ge", 0.9032, 0.3356, 0.9424], ["O", 0.9633, 0.4091, 0.8016], ["O", 0.2406, 0.4976, 0.7204], ["O", 0.9566, 0.976, 0.7113], ["O", 0.6036, 0.3363, 0.8753], ["O", 0.8889, 0.4086, 0.6612], ["O", 0.1998, 0.3342, 0.6194], ["O", 0.7411, 0.1884, 0.9106], ["B", 0.2368, 0.381, 0.7337], ["O", 0.3554, 0.6517, 0.9659], ["O", 0.7849, 0.9261, 0.7603], ["O", 0.1865, 0.2512, 0.7196], ["O", 0.8074, 0.6419, 0.6208], ["O", 0.7004, 0.0079, 0.7205], ["Ge", 0.0055, 0.0943, 0.8301], ["O", 0.3276, 0.3012, 0.8906], ["O", 0.6796, 0.1335, 0.6699], ["O", 0.7806, 0.6878, 0.726], ["O", 0.5221, 0.5626, 0.8649], ["O", 0.3331, 0.0036, 0.9252], ["O", 0.7188, 0.2774, 0.8101], ["B", 0.8257, 0.3636, 0.7902], ["Ge", 0.4547, 0.3292, 0.6825], ["B", 0.3368, 0.0034, 0.9554], ["O", 0.1531, 0.3318, 0.9657], ["B", 0.3282, 0.0286, 0.6805], ["O", 0.4704, 0.0054, 0.9659], ["Ge", 0.7214, 0.4987, 0.9428], ["B", 0.7143, 0.9927, 0.7493], ["O", 0.6836, 0.8486, 0.964], ["Ge", 0.762, 0.2562, 0.6421], ["B", 0.3876, 0.5549, 0.9536]]}, "structure_after_r2scan": {"lattice_angstrom": [[9.228, 5.328, 0.0], [-9.228, 5.328, 0.0], [0.0, 0.0, 46.854]], "sites_fractional": [["Si", 0.0025, 0.5034, 0.5851], ["Si", 0.1653, 0.8346, 0.5856], ["Si", 0.999, 0.0016, 0.584], ["Si", 0.171, 0.3315, 0.5851], ["Si", 0.3334, 0.667, 0.5841], ["Si", 0.3321, 0.17, 0.5852], ["Si", 0.5022, 0.5023, 0.5846], ["Si", 0.6654, 0.8328, 0.5843], ["Si", 0.5012, 0.997, 0.5848], ["Si", 0.6679, 0.3265, 0.5844], ["Si", 0.827, 0.6594, 0.5854], ["Si", 0.8343, 0.1665, 0.5844], ["C", 0.1673, 0.6688, 0.5716], ["C", 0.3343, 0.002, 0.573], ["C", 0.1663, 0.1652, 0.5704], ["C", 0.3343, 0.5, 0.5716], ["C", 0.4997, 0.8321, 0.5704], ["C", 0.5024, 0.3339, 0.5722], ["C", 0.6673, 0.6674, 0.5713], ["C", 0.8322, 0.9993, 0.5713], ["C", 0.6664, 0.1625, 0.5707], ["C", 0.8331, 0.4973, 0.5717], ["C", 0.9961, 0.8302, 0.5728], ["C", 0.0037, 0.3352, 0.5727], ["Si", 0.1667, 0.6671, 0.5313], ["Si", 0.3336, 0.0006, 0.5318], ["Si", 0.1667, 0.1665, 0.5309], ["Si", 0.3335, 0.5, 0.5312], ["Si", 0.5001, 0.8332, 0.5308], ["Si", 0.5004, 0.3333, 0.5315], ["Si", 0.6669, 0.6669, 0.5311], ["Si", 0.8327, 0.9997, 0.5311], ["Si", 0.6663, 0.1655, 0.5309], ["Si", 0.8333, 0.4995, 0.5313], ["Si", 0.9989, 0.8323, 0.5317], ["Si", 0.001, 0.3338, 0.5317], ["C", 0.1667, 0.5, 0.5178], ["C", 0.3333, 0.8333, 0.5178], ["C", 0.1667, 1.0, 0.5178], ["C", 0.3333, 0.3333, 0.5178], ["C", 0.5, 0.6667, 0.5178], ["C", 0.5, 0.1667, 0.5178], ["C", 0.6667, 0.5, 0.5178], ["C", 0.8333, 0.8333, 0.5178], ["C", 0.6667, 1.0, 0.5178], ["C", 0.8333, 0.3333, 0.5178], ["C", 0.0, 0.6667, 0.5178], ["C", 0.0, 0.1667, 0.5178], ["Si", 0.1667, 0.5, 0.4774], ["Si", 0.3333, 0.8333, 0.4774], ["Si", 0.1667, 1.0, 0.4774], ["Si", 0.3333, 0.3333, 0.4774], ["Si", 0.5, 0.6667, 0.4774], ["Si", 0.5, 0.1667, 0.4774], ["Si", 0.6667, 0.5, 0.4774], ["Si", 0.8333, 0.8333, 0.4774], ["Si", 0.6667, 1.0, 0.4774], ["Si", 0.8333, 0.3333, 0.4774], ["Si", 0.0, 0.6667, 0.4774], ["Si", 0.0, 0.1667, 0.4774], ["C", 0.1667, 0.6667, 0.4639], ["C", 0.3333, 0.0, 0.4639], ["C", 0.1667, 0.1667, 0.4639], ["C", 0.3333, 0.5, 0.4639], ["C", 0.5, 0.8333, 0.4639], ["C", 0.5, 0.3333, 0.4639], ["C", 0.6667, 0.6667, 0.4639], ["C", 0.8333, 0.0, 0.4639], ["C", 0.6667, 0.1667, 0.4639], ["C", 0.8333, 0.5, 0.4639], ["C", 0.0, 0.8333, 0.4639], ["C", 0.0, 0.3333, 0.4639], ["Si", 0.1667, 0.6667, 0.4237], ["Si", 0.3333, 0.0, 0.4237], ["Si", 0.1667, 0.1667, 0.4237], ["Si", 0.3333, 0.5, 0.4237], ["Si", 0.5, 0.8333, 0.4237], ["Si", 0.5, 0.3333, 0.4237], ["Si", 0.6667, 0.6667, 0.4237], ["Si", 0.8333, 0.0, 0.4237], ["Si", 0.6667, 0.1667, 0.4237], ["Si", 0.8333, 0.5, 0.4237], ["Si", 0.0, 0.8333, 0.4237], ["Si", 0.0, 0.3333, 0.4237], ["C", 1.0, 0.5, 0.4104], ["C", 0.1667, 0.8333, 0.4104], ["C", 0.0, 0.0, 0.4104], ["C", 0.1667, 0.3333, 0.4104], ["C", 0.3333, 0.6667, 0.4104], ["C", 0.3333, 0.1667, 0.4104], ["C", 0.5, 0.5, 0.4104], ["C", 0.6667, 0.8333, 0.4104], ["C", 0.5, 1.0, 0.4104], ["C", 0.6667, 0.3333, 0.4104], ["C", 0.8333, 0.6667, 0.4104], ["C", 0.8333, 0.1667, 0.4104], ["Si", 1.0, 0.5, 0.3699], ["Si", 0.1667, 0.8333, 0.3699], ["Si", 0.0, 0.0, 0.3699], ["Si", 0.1667, 0.3333, 0.3699], ["Si", 0.3333, 0.6667, 0.3699], ["Si", 0.3333, 0.1667, 0.3699], ["Si", 0.5, 0.5, 0.3699], ["Si", 0.6667, 0.8333, 0.3699], ["Si", 0.5, 1.0, 0.3699], ["Si", 0.6667, 0.3333, 0.3699], ["Si", 0.8333, 0.6667, 0.3699], ["Si", 0.8333, 0.1667, 0.3699], ["C", 0.1667, 0.6667, 0.3565], ["C", 0.3333, 0.0, 0.3565], ["C", 0.1667, 0.1667, 0.3565], ["C", 0.3333, 0.5, 0.3565], ["C", 0.5, 0.8333, 0.3565], ["C", 0.5, 0.3333, 0.3565], ["C", 0.6667, 0.6667, 0.3565], ["C", 0.8333, 0.0, 0.3565], ["C", 0.6667, 0.1667, 0.3565], ["C", 0.8333, 0.5, 0.3565], ["C", 0.0, 0.8333, 0.3565], ["C", 0.0, 0.3333, 0.3565], ["H", 0.1667, 0.6667, 0.3336], ["H", 0.3333, 0.0, 0.3336], ["H", 0.1667, 0.1667, 0.3336], ["H", 0.3333, 0.5, 0.3336], ["H", 0.5, 0.8333, 0.3336], ["H", 0.5, 0.3333, 0.3336], ["H", 0.6667, 0.6667, 0.3336], ["H", 0.8333, 0.0, 0.3336], ["H", 0.6667, 0.1667, 0.3336], ["H", 0.8333, 0.5, 0.3336], ["H", 0.0, 0.8333, 0.3336], ["H", 0.0, 0.3333, 0.3336], ["Si", 1.0, 0.5001, 0.0009], ["Si", 0.1738, 0.8401, 0.9987], ["Si", 0.9993, 1.0, 0.9991], ["Si", 0.1652, 0.332, 0.0009], ["Si", 0.3371, 0.6662, 0.0004], ["Si", 0.3328, 0.1611, 0.9998], ["Si", 0.4964, 0.5017, 0.0012], ["Si", 0.6683, 0.8357, 0.9997], ["Si", 0.4941, 1.0, 0.9999], ["Si", 0.6626, 0.3324, 0.0012], ["Si", 0.8309, 0.6625, 0.999], ["Si", 0.8317, 0.1692, 0.0003], ["C", 0.1684, 0.6681, 0.0119], ["C", 0.3327, 0.9998, 0.0157], ["C", 0.1661, 0.1656, 0.0127], ["C", 0.3304, 0.4982, 0.0147], ["C", 0.5015, 0.835, 0.0129], ["C", 0.4972, 0.3343, 0.0132], ["C", 0.6672, 0.6676, 0.0128], ["C", 0.8338, 0.0026, 0.0128], ["C", 0.6645, 0.1664, 0.0131], ["C", 0.8324, 0.4992, 0.0136], ["C", 0.9988, 0.8312, 0.0114], ["C", 0.9993, 0.3334, 0.0138], ["Si", 0.1674, 0.6674, 0.0531], ["Si", 0.333, 0.9997, 0.0544], ["Si", 0.1667, 0.1661, 0.0533], ["Si", 0.3325, 0.4993, 0.0543], ["Si", 0.5001, 0.8338, 0.0534], ["Si", 0.499, 0.3331, 0.0537], ["Si", 0.6671, 0.667, 0.0535], ["Si", 0.8334, 0.0007, 0.0534], ["Si", 0.6659, 0.1662, 0.0536], ["Si", 0.8331, 0.5001, 0.0538], ["Si", 0.9998, 0.8328, 0.0528], ["Si", 0.9998, 0.3331, 0.0539], ["C", 0.1667, 0.5, 0.0671], ["C", 0.3333, 0.8333, 0.0671], ["C", 0.1667, 1.0, 0.0671], ["C", 0.3333, 0.3333, 0.0671], ["C", 0.5, 0.6667, 0.0671], ["C", 0.5, 0.1667, 0.0671], ["C", 0.6667, 0.5, 0.0671], ["C", 0.8333, 0.8333, 0.0671], ["C", 0.6667, 1.0, 0.0671], ["C", 0.8333, 0.3333, 0.0671], ["C", 0.0, 0.6667, 0.0671], ["C", 0.0, 0.1667, 0.0671], ["Si", 0.1667, 0.5, 0.1075], ["Si", 0.3333, 0.8333, 0.1075], ["Si", 0.1667, 1.0, 0.1075], ["Si", 0.3333, 0.3333, 0.1075], ["Si", 0.5, 0.6667, 0.1075], ["Si", 0.5, 0.1667, 0.1075], ["Si", 0.6667, 0.5, 0.1075], ["Si", 0.8333, 0.8333, 0.1075], ["Si", 0.6667, 1.0, 0.1075], ["Si", 0.8333, 0.3333, 0.1075], ["Si", 0.0, 0.6667, 0.1075], ["Si", 0.0, 0.1667, 0.1075], ["C", 0.1667, 0.6667, 0.1209], ["C", 0.3333, 0.0, 0.1209], ["C", 0.1667, 0.1667, 0.1209], ["C", 0.3333, 0.5, 0.1209], ["C", 0.5, 0.8333, 0.1209], ["C", 0.5, 0.3333, 0.1209], ["C", 0.6667, 0.6667, 0.1209], ["C", 0.8333, 0.0, 0.1209], ["C", 0.6667, 0.1667, 0.1209], ["C", 0.8333, 0.5, 0.1209], ["C", 0.0, 0.8333, 0.1209], ["C", 0.0, 0.3333, 0.1209], ["Si", 0.1667, 0.6667, 0.1612], ["Si", 0.3333, 0.0, 0.1612], ["Si", 0.1667, 0.1667, 0.1612], ["Si", 0.3333, 0.5, 0.1612], ["Si", 0.5, 0.8333, 0.1612], ["Si", 0.5, 0.3333, 0.1612], ["Si", 0.6667, 0.6667, 0.1612], ["Si", 0.8333, 0.0, 0.1612], ["Si", 0.6667, 0.1667, 0.1612], ["Si", 0.8333, 0.5, 0.1612], ["Si", 0.0, 0.8333, 0.1612], ["Si", 0.0, 0.3333, 0.1612], ["C", 1.0, 0.5, 0.1745], ["C", 0.1667, 0.8333, 0.1745], ["C", 0.0, 0.0, 0.1745], ["C", 0.1667, 0.3333, 0.1745], ["C", 0.3333, 0.6667, 0.1745], ["C", 0.3333, 0.1667, 0.1745], ["C", 0.5, 0.5, 0.1745], ["C", 0.6667, 0.8333, 0.1745], ["C", 0.5, 1.0, 0.1745], ["C", 0.6667, 0.3333, 0.1745], ["C", 0.8333, 0.6667, 0.1745], ["C", 0.8333, 0.1667, 0.1745], ["Si", 1.0, 0.5, 0.215], ["Si", 0.1667, 0.8333, 0.215], ["Si", 0.0, 0.0, 0.215], ["Si", 0.1667, 0.3333, 0.215], ["Si", 0.3333, 0.6667, 0.215], ["Si", 0.3333, 0.1667, 0.215], ["Si", 0.5, 0.5, 0.215], ["Si", 0.6667, 0.8333, 0.215], ["Si", 0.5, 1.0, 0.215], ["Si", 0.6667, 0.3333, 0.215], ["Si", 0.8333, 0.6667, 0.215], ["Si", 0.8333, 0.1667, 0.215], ["C", 0.1667, 0.6667, 0.2284], ["C", 0.3333, 0.0, 0.2284], ["C", 0.1667, 0.1667, 0.2284], ["C", 0.3333, 0.5, 0.2284], ["C", 0.5, 0.8333, 0.2284], ["C", 0.5, 0.3333, 0.2284], ["C", 0.6667, 0.6667, 0.2284], ["C", 0.8333, 0.0, 0.2284], ["C", 0.6667, 0.1667, 0.2284], ["C", 0.8333, 0.5, 0.2284], ["C", 0.0, 0.8333, 0.2284], ["C", 0.0, 0.3333, 0.2284], ["H", 0.1667, 0.6667, 0.2513], ["H", 0.3333, 0.0, 0.2513], ["H", 0.1667, 0.1667, 0.2513], ["H", 0.3333, 0.5, 0.2513], ["H", 0.5, 0.8333, 0.2513], ["H", 0.5, 0.3333, 0.2513], ["H", 0.6667, 0.6667, 0.2513], ["H", 0.8333, 0.0, 0.2513], ["H", 0.6667, 0.1667, 0.2513], ["H", 0.8333, 0.5, 0.2513], ["H", 0.0, 0.8333, 0.2513], ["H", 0.0, 0.3333, 0.2513], ["O", 0.8338, 0.1684, 0.6192], ["O", 0.1176, 0.1901, 0.8048], ["O", 0.9292, 0.8823, 0.8194], ["B", 0.2785, 0.2795, 0.6335], ["O", 0.6713, 0.7033, 0.8268], ["O", 0.0545, 0.3464, 0.9221], ["Ge", 0.6529, 0.5619, 0.6435], ["B", 0.8031, 0.7441, 0.8159], ["O", 0.0047, 0.1095, 0.6637], ["Ge", 0.0768, 0.8201, 0.6526], ["Ge", 0.2942, 0.2681, 0.791], ["O", 0.8177, 0.6409, 0.9629], ["B", 0.5864, 0.9814, 0.9065], ["B", 0.4373, 0.1182, 0.7777], ["O", 0.9916, 0.4919, 0.9656], ["O", 0.6166, 0.4036, 0.6623], ["O", 0.8376, 0.9375, 0.925], ["B", 0.7073, 0.8892, 0.9381], ["Ge", 0.025, 0.1266, 0.7008], ["Ge", 0.7529, 0.1513, 0.7044], ["O", 0.3245, 0.1927, 0.6201], ["O", 0.152, 0.748, 0.8078], ["O", 0.5135, 0.8307, 0.7977], ["B", 0.1772, 0.3848, 0.9383], ["O", 0.6808, 0.2444, 0.7215], ["B", 0.3959, 0.8142, 0.6874], ["O", 0.0817, 0.0077, 0.9185], ["O", 0.3754, 0.9172, 0.6752], ["O", 0.3132, 0.1184, 0.7851], ["O", 0.8174, 0.4001, 0.921], ["O", 0.5379, 0.6843, 0.7299], ["Ge", 0.4974, 0.5476, 0.8296], ["O", 0.4675, 0.9473, 0.8904], ["B", 0.977, 0.9961, 0.6462], ["O", 0.3205, 0.6535, 0.7697], ["O", 0.6517, 0.8263, 0.6198], ["O", 0.1013, 0.1024, 0.8619], ["O", 0.3113, 0.3135, 0.6618], ["O", 0.4226, 0.1448, 0.6908], ["O", 0.0281, 0.647, 0.6642], ["O", 0.7998, 0.3534, 0.7645], ["O", 0.5096, 0.9837, 0.6201], ["O", 0.5074, 0.5107, 0.6198], ["O", 0.6586, 0.3349, 0.9658], ["O", 0.1896, 0.9706, 0.674], ["Ge", 0.1964, 0.0824, 0.89], ["Ge", 0.6164, 0.6079, 0.7085], ["B", 0.6723, 0.2705, 0.7498], ["O", 0.9355, 0.8574, 0.6547], ["O", 0.5957, 0.8803, 0.9221], ["O", 0.8314, 0.1804, 0.9645], ["Ge", 0.0226, 0.7603, 0.7922], ["O", 0.0094, 0.5222, 0.6197], ["B", 0.9778, 0.5235, 0.6479], ["O", 0.3376, 0.1357, 0.9661], ["O", 0.2996, 0.3677, 0.7611], ["O", 0.3358, 0.7589, 0.7132], ["O", 0.0022, 0.0262, 0.618], ["O", 0.3133, 0.482, 0.9294], ["O", 0.94, 0.2271, 0.7091], ["O", 0.6531, 0.0228, 0.7656], ["B", 0.537, 0.9528, 0.7837], ["Ge", 0.7296, 0.2809, 0.8899], ["O", 0.2744, 0.9837, 0.8771], ["O", 0.3739, 0.5928, 0.8156], ["Ge", 0.498, 0.8239, 0.6349], ["O", 0.9969, 0.002, 0.9647], ["O", 0.4755, 0.7728, 0.6709], ["O", 0.8329, 0.6537, 0.8003], ["O", 0.3433, 0.6805, 0.619], ["B", 0.4002, 0.6936, 0.7945], ["O", 0.6721, 0.3066, 0.619], ["Ge", 0.8842, 0.8366, 0.74], ["O", 0.8644, 0.0993, 0.8366], ["Ge", 0.4976, 0.388, 0.8894], ["O", 0.4432, 0.3806, 0.8129], ["O", 0.2073, 0.8703, 0.965], ["O", 0.0258, 0.8443, 0.76], ["Ge", 0.8612, 0.2592, 0.8326], ["O", 0.5407, 0.2282, 0.7618], ["O", 0.1667, 0.846, 0.6202], ["B", 0.3617, 0.9772, 0.8984], ["O", 0.483, 0.5126, 0.966], ["O", 0.6201, 0.4994, 0.9163], ["O", 0.8697, 0.3397, 0.8656], ["O", 0.6531, 0.6658, 0.6725], ["O", 0.4418, 0.9997, 0.7869], ["Ge", 0.356, 0.635, 0.7344], ["O", 0.4928, 0.4214, 0.7116], ["B", 0.9724, 0.9821, 0.9363], ["Ge", 0.9186, 0.3379, 0.9443], ["O", 0.9574, 0.3782, 0.8039], ["O", 0.2415, 0.4615, 0.7211], ["O", 0.9576, 0.9482, 0.711], ["O", 0.5861, 0.2947, 0.8767], ["O", 0.8902, 0.3957, 0.6614], ["O", 0.1978, 0.3289, 0.6197], ["O", 0.7037, 0.1234, 0.9063], ["B", 0.2423, 0.3466, 0.7342], ["O", 0.3555, 0.6476, 0.966], ["O", 0.7866, 0.9015, 0.7597], ["O", 0.1871, 0.2162, 0.7202], ["O", 0.8051, 0.6331, 0.6207], ["O", 0.6994, 0.9786, 0.7191], ["Ge", 0.0069, 0.0654, 0.8306], ["O", 0.3246, 0.2616, 0.8996], ["O", 0.6836, 0.1192, 0.6696], ["O", 0.7782, 0.6603, 0.7268], ["O", 0.4924, 0.512, 0.8662], ["O", 0.3455, 0.0165, 0.9246], ["O", 0.7127, 0.236, 0.8109], ["B", 0.8206, 0.3278, 0.7917], ["Ge", 0.452, 0.3132, 0.6811], ["B", 0.3402, 0.0051, 0.9551], ["O", 0.1565, 0.3316, 0.9658], ["B", 0.3284, 0.0119, 0.6804], ["O", 0.4713, 0.0031, 0.9659], ["Ge", 0.7199, 0.482, 0.9433], ["B", 0.7126, 0.9629, 0.7479], ["O", 0.6785, 0.8369, 0.9651], ["Ge", 0.7616, 0.2454, 0.642], ["B", 0.3912, 0.5533, 0.9536]]}, "definitions": "The barrier for holes is the channel's valence edge less the insulator's, and that for electrons is the insulator's conduction edge less the channel's. By our own rule, the glass's valence edge passes over one filled level for every 20 anions, which in oxides usually puts it 0.2 to 0.7 eV under the highest, and with nitrogen can put it further. Its conduction edge passes over up to as many empty levels that are spread over fewer than ten atoms.", "run_times": ["r²SCAN and HSE06 on the channel's crystal (8 atoms): 8 s on 16 vCPUs (Intel Xeon).", "melt, quench and vibrations of the glass with PET-MAD, 6 runs (121 atoms): 1,031 to 1,606 s each on 4 vCPUs (Intel Xeon).", "r²SCAN relaxation of the glass in the DFT code, 6 runs (121 atoms): 335 to 755 s each on 16 vCPUs (AMD EPYC, Intel Xeon).", "levels of the glass in the DFT code, once with HSE06 and twice with dielectric-dependent PBE0, 6 runs (121 atoms): 396 to 539 s each on 16 vCPUs (AMD EPYC, Intel Xeon).", "melt and quench of the insulator on the channel with PET-MAD, 10 runs (290 atoms): 1,185 to 2,046 s each on 16 vCPUs (AMD EPYC).", "r²SCAN relaxation of the stack in the DFT code, 10 runs (386 atoms): 217 to 989 s each on 16 vCPUs (AMD EPYC, Intel Xeon)."]}